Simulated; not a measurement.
{"formula": "CsSnCl3", "space_group": "Pm-3m", "property": "relaxed structure and ground state", "method": {"name": "r²SCAN", "program": "dft", "spin_orbit_shift_from": {"band gap": "r²SCAN+SOC", "formation energy": "r²SCAN+SOC"}, "in_general": "The crystal is relaxed with density functional theory in a plane-wave PAW code, using r²SCAN, a meta-GGA functional, with spin. DFT starts from a learned potential's guess (PET-MAD or PET-OMat) where that lies near the starting structure, and from the starting structure too where the guess goes far. A few collinear magnetic orders are tried wherever a moment survives, and the relaxation keeps the starting symmetry unless such an order lowers it. All this is at 0 K, for perfectly ordered crystals, without zero-point energy, spin–orbit coupling, a Hubbard U or long-range dispersion forces."}, "structure": {"cell": {"a": 5.565}, "sites": [["Cs", "1a", 0, 0, 0], ["Sn", "1b", 0.5, 0.5, 0.5], ["Cl", "3c", 0, 0.5, 0.5]], "relaxed_in": "r²SCAN", "starting_structure": "a calculated one from the Materials Project", "before_relaxation": {"space_group": "Pm-3m", "cell": {"a": 5.565}, "sites": [["Cs", "1a", 0, 0, 0], ["Sn", "1b", 0.5, 0.5, 0.5], ["Cl", "3c", 0, 0.5, 0.5]]}}, "values": {"volume_Å3_per_atom": 34.48, "density_g_per_cm3": 3.45, "formation_energy_eV_per_atom": -1.636, "cohesive_energy_eV_per_atom": 3.2, "band_gap_eV": 0.99, "least_direct_gap_eV": 0.99, "formation_energy_with_spin_orbit_eV_per_atom": -1.63, "band_gap_with_spin_orbit_eV": 0.63, "magnetic_order": "none"}, "notes_on_the_results": {"notes": ["Relaxed CsSnCl₃: space group Pm-3m, 5 atoms in the primitive cell, 34.48 Å³ per atom, 3.45 g/cm³", "Neighbours: Cs has 12 Cl at 3.94 Å [CsCl₁₂ cuboctahedron]. Sn has 6 Cl at 2.78 Å [SnCl₆ octahedron]. Cl has 2 Sn at 2.78 Å (180° apart) and 4 Cs at 3.94 Å.", "Formation energy: −1.636 eV per atom, from bcc Cs (space group Im-3m), grey Sn (space group Fd-3m) and Cl₂ molecules.", "Magnetism: no moments survive from a start with parallel spins.", "Band gap (r²SCAN): 0.99 eV, direct, at R.", "Band gap in r²SCAN, with spin–orbit coupling: 0.63 eV, against 0.99 eV without it. With it the gap is direct, or nearly so.", "In r²SCAN the coupling raises the formation energy by 0.006 eV per atom, to −1.630."]}, "run_times": {"this_calculation": ["r²SCAN single point, 2 runs (5 atoms): 4 s (54 k-points, spin-polarised) and 6 s (5×5×5 k-mesh) on 4 vCPUs (Intel Xeon).", "r²SCAN relaxation, 2 runs (5 atoms): 3 s (108 k-points, 2 steps) and 4 s (256 k-points, 4 steps) on 4 vCPUs (AMD EPYC 9R45).", "r²SCAN single point with band energies, 2 runs (5 atoms, 128 k-points): 8 s (bands at 48 k-points) and 8 s (bands at 2 k-points) on 4 vCPUs (Intel Xeon).", "r²SCAN+SOC single point with band energies (5 atoms, 5×5×5 k-mesh, bands at 6 k-points): 19 s on 4 vCPUs (Intel Xeon).", "r²SCAN+SOC single point with band energies (5 atoms, 5×5×5 k-mesh, with a search for the band edges over many further k-points): 7 s on 16 vCPUs (AMD EPYC).", "Together these used 5.3 vCPU-minutes."]}}